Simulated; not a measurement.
{"formula": "CaAu2", "space_group": "Imma", "property": "surface energy and work function", "of": {"face": "(1 0 1)", "termination": "Ca, with 2 Au at 1.19 Å beneath it as cut"}, "method": {"name": "r²SCAN on a slab", "program": "dft", "known_error": "In our r²SCAN tests, work functions were 0.2 eV too low on average and up to 0.7 (37 faces of 16 crystals), and five elements' mean surface energies within 21% of measurement; compounds' are untested."}, "notes": ["The surface stress is rough: in our test on one face of a metal, it went from 0.8 to 1.9 N/m with the mesh and the thickness.", "The cut breaks 35.9 Ca–Au (3.21 to 3.48 Å), 6.0 Au–Au (2.73 Å) and 6.0 Ca–Ca (3.61 Å) bonds per nm², for the two new faces together.", "The slab is bare and stoichiometric. A learned potential (PET-OMat) chose its cut and starting positions, from which r²SCAN relaxed it. A reconstruction may have been missed, and no other thickness was tried.", "The values leave out spin–orbit coupling."], "caution": "The crystal's structure or ground state is in some doubt; see the notes after the results.", "values": {"surface_energy_J_per_m2": 0.99, "work_function_eV": 2.62, "tensile_surface_stress_averaged_over_directions_N_per_m": 0.5, "outer_atoms_move_out_from_slab_middle_A": {"Ca": -0.42}}, "structure": {"cell": {"a": 4.599, "b": 7.076, "c": 8.244}, "sites": [["Ca", "4e", 0, 0.25, 0.0423], ["Au", "8h", 0, 0.04, 0.6608]], "relaxed_in": "r²SCAN", "starting_structure": "a measured one from the Crystallography Open Database", "slab": {"atoms": 24, "thickness_A": 16.1, "surface_cell": {"a": 5.9, "b": 5.9, "gamma": 106.3}}}, "ground_state": {"method": "r²SCAN", "program": "dft", "energy_above_hull_meV_per_atom": 0, "magnetic_order": "none"}, "notes_on_the_results": {"notes": ["Another cut of this face gives 1.02 J/m².", "The remaining notes are on the crystal's structure and ground state.", "Learned potentials relaxed some other structures of this formula and put them higher, and DFT didn't calculate them, so one may still be lower."]}, "run_times": {"this_property": ["The learned potential PET-OMat, first guess at the structure, which DFT may not use (6 atoms): 11 s on 4 vCPUs (AMD EPYC).", "The learned potential PET-OMat, screening and relaxations of candidate slabs, 4 runs (at most 112 atoms): from 42 s (1 face) to 2.6 min (12 faces) on 16 vCPUs (AMD EPYC), summing to 4.9 min.", "r²SCAN relaxation in a fixed cell, 6 runs (cell with vacuum, 4 steps): from 26 s (18 atoms, 64 k-points) to 50 s (24 atoms, 48 k-points) on 16 vCPUs (AMD EPYC), summing to 3.6 min.", "r²SCAN single point, 9 runs: from 18 s (6 atoms, 1,536 k-points) to 1.8 min (24 atoms, 96 k-points, cell with vacuum) on 16 vCPUs (AMD EPYC), summing to 6.6 min.", "Together these used 4.1 vCPU-hours.", "These runs were for 6 cuts of its faces together."]}}